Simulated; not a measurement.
{"formula": "VSe5", "space_group": "Cmcm", "property": "pair of antisites", "of": {"defect": "Se and V on each other's sites", "charge": 0}, "method": {"name": "r²SCAN+rVV10 supercell, relaxed in a fixed cell", "program": "dft", "known_error": "It wasn't checked against measurement; in our tests larger cells changed it by up to 0.52 eV, and may change it by more where the two atoms aren't neighbours or leave their sites."}, "notes": ["Two nearby atoms of unlike elements, from among Se and V, were exchanged in an antiferromagnetic supercell of 96 atoms that repeats every 13.9 Å, and all atoms were relaxed in the fixed cell.", "An element's sites are numbered in the order in which the structure lists them.", "The remaining notes are on the crystal's structure and ground state.", "r²SCAN+rVV10 can give a metal moments that are too large, or that the real one lacks, and can choose the wrong order."], "caution": "The crystal's structure or ground state is in some doubt; see the notes after the results.", "structure": {"cell": {"a": 3.553, "b": 13.451, "c": 11.98}, "sites": [["V", "4c", 0, 0.1847, 0.25], ["Se", "4c", 0, 0.8238, 0.25], ["Se", "8f", 0, 0.2842, 0.0661], ["Se", "8f", 0, 0.4289, 0.6546]], "relaxed_in": "r²SCAN+rVV10", "starting_structure": "a calculated one from the Alexandria database"}, "values": {"energy_to_exchange_two_nearby_atoms_eV": 2.04}, "ground_state": {"method": "r²SCAN+rVV10", "program": "dft", "energy_above_hull_meV_per_atom": 15, "magnetic_order": "antiferromagnetic"}, "notes_on_the_results": {"notes": ["The cheapest pair is Se2–V (2.58 Å), whose exchange takes 2.04 eV.", "The mean distance to the atoms that were nearest to each site goes from 2.56 to 2.64 Å with V on Se2's site (3 Se) and from 2.59 to 2.91 Å with Se on V's site (7 Se and 1 V, which end at 2.53 to 3.43 Å). Those atoms are each site's nearest before the swap, and needn't be so afterwards. The distances that shorten by 0.4 Å or more, to under 3.6 Å, are 2 Se–V from 3.54 to 2.67 Å, 2 Se–Se from 2.88 to 2.42 Å, 1 Se–Se from 3.27 to 2.86 Å, 1 Se–Se from 3.99 to 3.23 Å, 1 Se–Se from 4.21 to 3.31 Å, 1 Se–Se from 4.20 to 3.42 Å and 2 more, which may include new bonds. In all, 2 Se and 1 V move by 1.1 to 1.3 Å.", "The exchanged atoms' moments: V +1.8 μB, against +1.2 on its own site. Each is counted in a sphere whose size follows the atom's shortest bond, so part of a change can come from that. It has a net moment of 0.97 μB. The defect shifts the Fermi level of so small a cell, so the energy can lie 0.5 eV above a lone defect's.", "The final run's finer k-points raised the swap's energy by 0.12 eV, which is included. Relaxed again without the swap, the supercell stays 0.09 eV above the undistorted crystal, so the swap is set against the undistorted one, with only 0.05 eV taken off for that. A learned potential (PET-OMat) gave DFT its first guesses. It also pushed the atoms around this pair to look for other minima, and the lowest that it reached in that way led DFT to the form that counts. Also relaxed: another Se2–V (2.58 Å), 0.67 eV higher; a third Se2–V (2.58 Å), 0.67 eV higher; Se2–V (2.58 Å) from its first guess, 0.69 eV higher; a fourth Se2–V (2.58 Å), 0.73 eV higher; Se2–V (4.20 Å) from a pushed guess, 0.86 eV higher. That comparison is only on the relaxation's coarser k-points. Further pairs were relaxed only with that potential, which puts Se3–V (2.61 Å), Se3–V (2.60 Å), another Se3–V (2.60 Å) and 5 more higher, though it can misrank them, but can't rule out Se2–V (4.41 Å), another Se2–V (4.41 Å), Se2–V (4.37 Å) and 12 more.", "The remaining notes are on the crystal's structure and ground state.", "In its magnetic order, a distortion shifts atoms by up to 0.02 Å, which is averaged out in the structure that is given.", "The ground state's bands, in r²SCAN+rVV10, touch or overlap only slightly, and that functional can close a real gap."]}, "run_times": {"this_property": ["The learned potential PET-OMat, relaxations of a supercell with an antisite pair (96 atoms, 28 defect positions): 3.1 min on 16 vCPUs (AMD EPYC).", "r²SCAN+rVV10 relaxation in a fixed cell, 8 runs (96 atoms, 8 k-points, spin-polarised): from 4.3 min (8 steps) to 24 min (15 steps) on 16 vCPUs, summing to 1.7 h.", "r²SCAN+rVV10 single point, 7 runs (spin-polarised): from 25 s (48 atoms, 16 k-points) to 2.9 min (96 atoms, 8 k-points) on 16 vCPUs (AMD EPYC), summing to 16 min.", "r²SCAN+rVV10 single point, 3 runs (spin-polarised): from 4.6 min (48 atoms, 160 k-points) to 16 min (96 atoms, 80 k-points) on 32 vCPUs, summing to 35 min.", "Together these used 51 vCPU-hours.", "Its runs, timed or not, include those on the perfect crystal."]}}